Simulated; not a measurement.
{"formula": "CuAuAl2O4", "space_group": "P-6m2", "property": "refractive index and optical absorption", "method": {"name": "r²SCAN with spin–orbit coupling, by independent particles, with the shift that would give HSE06's gap without the coupling, and without excitons, local fields or phonons", "program": "dft", "known_error": "In our tests it missed 15 measured gaps of compounds of Tl, Pb or Bi by 0.4 eV on average, mostly too low, and eight refractive indices were 4% too high."}, "notes": ["Each transition is smeared by 0.1 eV, which limits how well an onset is placed.", "The onsets share the error of HSE06's gap. In our tests on 80 compounds of Cu or Ag, HSE06 missed the measured gap by 0.35 eV on average, and was usually too narrow.", "The remaining notes are on the crystal's structure and ground state.", "r²SCAN binds monovalent Cu in oxides too weakly against divalent Cu and the metal, by about 0.1 eV for each Cu atom in our test against measurement. So it makes Cu₂O unstable against CuO and Cu, though the real one is stable.", "r²SCAN puts Cu's and Ag's filled d levels too high, so such a compound's gap is typically 0.8 to 1.5 eV too narrow, and can close."], "values": {"refractive_index_at_long_wavelengths": 2.52, "electronic_permittivity": 6.37, "refractive_index_at_589_nm": 2.9, "refractive_index_at_589_nm_by_polarisation": {"across c": 3.16, "along c": 2.27}, "birefringence_at_long_wavelengths": 0.499, "birefringence_at_589_nm": 0.899, "abbe_number": null, "onset_of_direct_absorption_at_1_per_μm_eV": 2.52, "onset_above_band_gap_eV": 0.38, "onset_of_direct_absorption_at_10_per_μm_eV": 2.53, "direct_absorption_at_589_nm_per_μm": 0, "efficiency_of_an_ideal_solar_cell_0.5_μm_thick_by_direct_absorption_percent": 10.0}, "structure": {"cell": {"a": 2.875, "c": 11.766}, "sites": [["Cu", "1a", 0, 0, 0], ["Au", "1d", "1/3", "2/3", 0.5], ["Al", "2i", "2/3", "1/3", 0.2394], ["O", "2g", 0, 0, 0.158], ["O", "2h", "1/3", "2/3", 0.3198]], "relaxed_in": "r²SCAN", "starting_structure": "a calculated one from the Open Quantum Materials Database"}, "ground_state": {"method": "r²SCAN", "program": "dft", "energy_above_hull_meV_per_atom": 77, "magnetic_order": "none"}, "notes_on_the_results": {"notes": ["Every transition is moved up by 0.45 eV, which without the coupling would make the least direct gap 2.83 eV, as in HSE06. The coupling narrows r²SCAN's least direct gap by 0.31 eV, to 2.07 eV, which the shift makes 2.52 eV. It narrows r²SCAN's band gap by 0.08 eV, and the same change turns the 2.22 eV in HSE06 into 2.13 eV.", "Some polarisation reaches 1 per μm at 2.52 eV, and at 3.10 eV all of them do, a spread of 0.59 eV. By axis, it is first reached at 2.52 eV across c and 3.10 eV along c.", "Up to 10 eV, the mean ε₂, smoothed, has peaks of 9.2 at 3.6 eV and 4.0 at 6.1 eV.", "The mean index rises by 0.7378 from 656 to 486 nm, for an Abbe number of 2.6, which doesn't count, since the crystal absorbs at or near those wavelengths.", "Sunlight (AM1.5G) offers 11.8 mA/cm² above the band gap of 2.13 eV, of which a film 500 nm thick on a mirror, with no reflection at its front, absorbs 6.0 by direct transitions. With only the radiative loss of a perfect absorber with that gap, a film's efficiency would be 10.0%. With so indirect a gap a real film also absorbs with a phonon's help, as silicon does, and could be far more efficient.", "Without the coupling, by the same functional and shift, absorption would reach 1 per μm at 2.83 eV, which is 0.61 eV above its band gap of 2.22 eV; the spread between polarisations would be 0.37 eV; the index at 589 nm would be 2.76; a film's efficiency would be 5.0%."]}, "run_times": {"this_property": ["r²SCAN single point (8 atoms, 128 k-points): 7 s on 4 vCPUs (AMD EPYC).", "HSE06 single point with band energies (8 atoms, 300 k-points, bands at 5 k-points): 22 s on 16 vCPUs (AMD EPYC).", "r²SCAN+SOC single point with band energies (8 atoms, 128 k-points, with a search for the band edges over many further k-points): 8 s on 16 vCPUs (AMD EPYC).", "r²SCAN+SOC single point with independent-particle optics (8 atoms, 300 k-points, 64,800-point k-mesh for the optics, 42 empty bands): 16 min on 32 vCPUs (AMD EPYC).", "r²SCAN single point with independent-particle optics (8 atoms, 300 k-points, 64,800-point k-mesh for the optics, 21 empty bands): 4.8 min on 16 vCPUs (AMD EPYC).", "r²SCAN single point with independent-particle optics (8 atoms, 300 k-points, 21 empty bands): 2.4 min on 4 vCPUs (AMD EPYC).", "Together these used 10 vCPU-hours."]}}